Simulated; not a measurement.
{"property": "capture of carriers at a defect's level", "host": "crystalline InGaZnO₄, with Ga and Zn ordered in rows", "formula": "InGaZnO4", "space_group": "P2/m", "defect": "Ir on a site of Ga", "symbol": "Ir_Ga", "level": "(+3/+2)", "series": ["Capture at the levels of Ir_Ga in crystalline InGaZnO₄, with Ga and Zn ordered in rows", "Capture at the (+3/+2) level of Ir_Ga in crystalline InGaZnO₄, with Ga and Zn ordered in rows, alone and with a neighbouring defect", "Capture at the (+3/+2) level of defects on a site of Ga in crystalline InGaZnO₄, with Ga and Zn ordered in rows", "Capture at the (+3/+2) level of Ir on a cation's site, in several hosts"], "method": "Every value is calculated by DFT, and not measured, in our plane-wave PAW DFT code. Each is under its method's name: the screened hybrid HSE06; DD-r²SCAN, which is r²SCAN with a share of 1/ε∞ = 0.247 of unscreened exact exchange; the middle-range hybrid HISS; or plain r²SCAN, whose gap is too narrow. The cell has 168 sites, on r²SCAN's lattice, with one mean-value k-point and smooth cutoffs centred on 510 eV (HSE06 and HISS) and 570 eV (DD-r²SCAN and r²SCAN). Each charge's start came from a search of many sites, shapes and spins in r²SCAN and HSE06. HSE06 relaxed those starts. To find two states that a downhill path joins, one charge's structure is then given the other charge and relaxed. Each method relaxed both states at those spins, and followed each along the line through the minima, with closed shells kept unpolarised. Lower electronic states were searched for at both minima's structures, and not at the other points. The points take a looser SCF tolerance than the default, which moved a test's energy by under 0.2 meV. Where the carrier leaves its orbital on the defect, the difference of the two curves is extended as a straight line. Levels have Kumagai and Oba's correction (Phys. Rev. B 89, 195205), and count from that method's own band edges. The ions beyond the cell are added, as a second vibration that a point charge displaces, to the relaxation energies, Huang–Rhys factors, light, barriers and cross-sections. Cross-sections follow Alkauskas, Yan and Van de Walle (Phys. Rev. B 90, 075202), on each method's anharmonic curves. All take HSE06's electron–phonon coupling with the bands within 26 meV of the edge, uncorrected for the cell's charge, and a point charge's Sommerfeld factor at HSE06's harmonic mean mass. That analysis is by our own code. There is no spin–orbit coupling, dispersion term, vibrational entropy or narrowing of the gap by vibrations.", "lab_check": {"result": "This kind missed most of the marks that were set before it was compared with measurements. Only its levels passed. The figures are HSE06's, mostly for Si, Ge and GaN, and no gate oxide or silicon nitride was checked.", "levels": "Passed in HSE06 and DD-r²SCAN, and missed in the other two. 55 of 57 were found, and missed by 0.13 eV on average (10% of the gap), and by up to 0.67. DD-r²SCAN's missed by 0.13, HISS's by 0.18 and r²SCAN's by 0.28. Differences within a host missed by 0.14 eV, which is 90% of their mean size, though those over 0.2 eV had the right sign in 93% of pairs. The only three in oxides (Ga₂O₃ and ZnO) were all about 0.4 eV too shallow (34 to 71% of their depth). HSE06's gaps of GaN and AlN are 8% too narrow, and the other hybrids' 5 to 16% too wide. Oxides' gaps may be further off.", "relaxation_energies": "Missed. 20 were too large by 0.17 eV on average (53% of the measured mean), as an offset and not a factor, and the other hybrids' were larger still. In GaN about 0.07 eV of that comes from how the measured ones are defined. Changes within a host were good to 28%, and those over 0.1 eV had the right sign in 96% of pairs. Ten phonon energies were 37% too low, largely as they leave out the ions beyond the cell.", "light": "Missed. All 16 energies were too low, by 0.45 eV on average (17%; DD-r²SCAN's missed by 12% and HISS's by 11%) and by up to 1.3 in ZnO, though changes over 0.2 eV within a host all had the right sign. Ten widths in GaN were within 11% on average, but their order was unreliable.", "cross_sections": "Missed badly. 30 of 44 got a value. The 16 that release under three times their relaxation energy were off by a median factor of 10, and by up to 10⁵. The other 14 were off by a median factor of about 6,000, and by up to 10¹⁰ or more, nearly all too low, as were all 7 at attractive centres.", "barriers": "Missed. The cross-sections' own had a value for only 11, which missed by 0.02 eV on average, or as much as their size. Of the 16 classical barriers on the curves, 8 were under 0.1 eV, and the rest were 0.12 to 2.3 eV. So a high barrier or a small cross-section here doesn't show that the real capture is slow."}, "known_error": "A random sample, of 69 levels of 25 defects, was repeated in HSE06 in a cell about twice as large, at one k-point. In gaps over 2 eV the levels moved by 0.3% of the gap on average, the relaxation energies by 1.5% of their mean and the barriers by 5% of theirs. In narrower gaps those were 1.3%, 7% and 27%, the last mostly in a few cases. Cross-sections typically moved under twofold, but at worst by over 10⁵ (in Ge). By the later, fuller set of those repeats, about one in nine distances between the minima, and one in seven Huang–Rhys factors, moved by 10% or more. Searching 26 crossings in all coordinates changed their barriers by about 20% of their mean, and lowered 5 by over 0.1 eV. In a small cell, VASP's HSE06 repeated 172 sums of the two relaxation energies to 0.3% of their mean in the wider gaps, and to 0.5% in the narrower. In one more it ended in another electronic state, and was 55% higher. A barrier that rests on an extended curve is rough. Searching 47 defects again, with three times the random moves, found a state that was over 0.1 eV lower at 5 of their 154 stable charges (3%), all in oxides.", "definitions": "Q is the mass-weighted distance along the straight line from the higher charge's minimum (x = 0) to the lower's (x = 1). A charge's relaxation energy is its energy at the other's structure above its own minimum. Its phonon energy is from the cell's curvature along Q about that minimum, and its Huang–Rhys factor counts the phonons in its relaxation. A barrier on the curves is the least classical energy at which the two states meet, with the carrier at its band's edge. Tunnelling or a crossing off the line can make a real activation energy far lower, and a repulsive centre's field adds to it. Marcus's is (released − λ)²/4λ, for the mean relaxation energy λ, where the two are within twofold. A capture is inverted if it releases more than the final charge's relaxation energy. Light's energies are vertical ones, between the level and that band's edge. They're given where they lie in the gap and both charges keep the carrier on the defect, and don't show that it glows. A width is at half height, for a Gaussian. It takes one vibration along the line for all those in the cell, and so is narrower than they would give wherever soft and stiff ones both take part. A cross-section is for direct capture by many phonons alone, into one final structure, and is the coefficient over √(3kT/m), with the density-of-states mass. It leaves out capture through excited or hydrogen-like states, other vibrations, Auger capture and light, so a real one can be far larger. The carrier is taken to be in its band, though many oxides trap holes by themselves. A host's atom between the sites, with an empty site beside it, has sometimes just swung aside by about 1 Å, with its bonds whole. A small v is a vacancy.", "notes_with_values_in_HSE06_unless_they_name_another_method": ["Some of these results are doubtful; see the notes after them."], "band_gap_eV": {"HSE06": 3.02, "DD-r²SCAN": 4.08, "HISS": 4.04, "r²SCAN": 1.79}, "level_above_valence_band_eV": {"HSE06": 0.07, "DD-r²SCAN": 0.52, "HISS": 0.32, "r²SCAN": -0.45}, "distance_between_the_minima_u½Å": {"HSE06": 2.06, "DD-r²SCAN": 2.13, "HISS": 2.19, "r²SCAN": 1.82}, "longest_move_of_an_atom_Å": {"HSE06": 0.08, "DD-r²SCAN": 0.1, "HISS": 0.11, "r²SCAN": 0.07}, "part_of_each_relaxation_energy_from_ions_beyond_the_cell_eV": 0.26, "states": [{"charge": 3, "net_spin_μB": 1, "structure_in_HSE06": "One Ir lies on a 5-fold site of Ga, with 5 O at 1.78 to 2.04 Å.", "relaxation_is_a_rough_one_from_an_extended_curve_in": "r²SCAN", "relaxation_energy_eV": {"HSE06": 0.74, "DD-r²SCAN": 0.82, "HISS": 0.89, "r²SCAN": 0.56}, "phonon_energy_meV": {"HSE06": 32, "DD-r²SCAN": 33, "HISS": 34, "r²SCAN": 25}, "Huang_Rhys_factor": {"HSE06": 19.0, "DD-r²SCAN": 20.0, "HISS": 22.0, "r²SCAN": 16.0}}, {"charge": 2, "net_spin_μB": 0, "structure_in_HSE06": "One Ir lies on a 5-fold site of Ga, with 5 O at 1.80 to 2.05 Å.", "relaxation_energy_eV": {"HSE06": 0.84, "DD-r²SCAN": 0.91, "HISS": 0.98, "r²SCAN": 0.63}, "phonon_energy_meV": {"HSE06": 33, "DD-r²SCAN": 34, "HISS": 35, "r²SCAN": 30}, "Huang_Rhys_factor": {"HSE06": 21.0, "DD-r²SCAN": 23.0, "HISS": 24.0, "r²SCAN": 16.0}}], "electron_capture": {"reaction": "Ir_Ga(+3) + e⁻ → Ir_Ga(+2)", "centre": "attractive", "energy_released_eV": {"HSE06": 2.95, "DD-r²SCAN": 3.56, "HISS": 3.72, "r²SCAN": 2.25}, "Marcus's_barrier_eV": {"HSE06": 1.48, "DD-r²SCAN": 2.12, "HISS": 2.09, "r²SCAN": 1.16}, "emitted_light_eV": {"HSE06": 2.11, "DD-r²SCAN": 2.65, "HISS": 2.75, "r²SCAN": 1.62}, "its_width_at_0_K_eV": {"HSE06": 0.46, "DD-r²SCAN": 0.48, "HISS": 0.5, "r²SCAN": 0.42}, "doubts_on_the_cross_section": "In HSE06 the capture releases over three times its relaxation energy, where one vibration gives far too little, and other routes usually take over. The coupling along the line is very weak, as it is where symmetry forbids it, so other vibrations, or a band just past the edge, may carry the capture. An attractive centre often captures much faster through its hydrogen-like states.", "direct_multiphonon_cross_section_at_300_K_cm²": {"HSE06": "under 1e-24", "DD-r²SCAN": "under 1e-24", "HISS": "under 1e-24", "r²SCAN": 2.2e-24}, "in_HSE06": {"coupling_eV_per_u½Å": 0.0011, "coupling_taken_at": "Ir_Ga(+2)", "Sommerfeld_factor_at_300_K": 21.0}}, "hole_capture": {"reaction": "Ir_Ga(+2) + h⁺ → Ir_Ga(+3)", "centre": "repulsive", "energy_released_eV": {"HSE06": 0.07, "DD-r²SCAN": 0.52, "HISS": 0.32, "r²SCAN": -0.45}, "barrier_on_the_curves_eV": {"DD-r²SCAN": 0.03}, "Marcus's_barrier_eV": {"HSE06": 0.16, "DD-r²SCAN": 0.03, "HISS": 0.1, "r²SCAN": 0.46}, "absorbed_light_that_frees_the_carrier_eV": {"HSE06": 0.91, "DD-r²SCAN": 1.43, "HISS": 1.3, "r²SCAN": 0.17}, "doubts_on_the_cross_section": "With the coupling at Ir_Ga(+2) instead, HSE06 gives 2.1e-23 cm². A point charge overstates the repulsion of so heavy or weakly screened a carrier.", "direct_multiphonon_cross_section_at_300_K_cm²": {"HSE06": 1.6e-24, "DD-r²SCAN": 4.1e-22, "HISS": 2.7e-23}, "its_range_among_the_hybrids_in_decades": 2.4, "in_HSE06": {"coupling_eV_per_u½Å": 0.0075, "coupling_taken_at": "Ir_Ga(+3)", "Sommerfeld_factor_at_300_K": 1.3e-06, "coefficient_at_300_K_cm³_per_s": 1.3e-17, "cross_section_cm²": {"150 K": "under 1e-24", "450 K": 5e-23}}}, "agreement_between_methods": {"the_level_lies": {"in the gap's lower half": "HSE06, DD-r²SCAN and HISS", "outside the gap": "r²SCAN"}, "the_lower_barrier_on_the_curves_is": {"the hole's": "HSE06, DD-r²SCAN, HISS and r²SCAN"}, "the_electron's_capture_is": {"inverted": "HSE06, DD-r²SCAN, HISS and r²SCAN"}, "the_hole's_capture_is": {"not inverted": "HSE06, DD-r²SCAN, HISS and r²SCAN"}, "range_of_λ_among_the_hybrids_as_percent_of_its_mean": 17}, "atoms_in_HSE06": {"orbital_that_takes_the_carrier": "By Löwdin's projections at x = 0.5 and one k-point, which can make like atoms differ, it has 43% on Ir1 (mostly d), 14% on O1 (mostly p), 13% on O2 (mostly p) and 10% on O4 (mostly p), and 2% on the half of the atoms that is furthest from the defect.", "bonds_and_near_distances_that_change_most_Å_from_+3_to_+2": ["Zn2–O1 2.228 → 2.124", "Zn1–O2 2.221 → 2.123", "In1–O4 2.313 → 2.239", "O1–Ga1 2.102 → 2.029", "Ga2–O2 2.107 → 2.034", "O4–Ir1 1.924 → 1.990"], "columns": "atom | place at x = 0, in Å from the defect's middle | move to x = 1, in Å | moments at x = 0 and 1, in μB | Bader charges likewise", "nearest_atoms": ["Ir1 | 0.00 0.00 0.00 | 0.04 0.03 -0.02 | 0.50 0.00 | 2.24 2.02", "O1 | 0.10 -1.78 -0.09 | -0.03 -0.04 -0.05 | 0.15 0.00 | -0.97 -1.08", "O2 | -1.48 0.98 -0.11 | -0.05 -0.01 -0.05 | 0.14 0.00 | -0.97 -1.08", "O3 | 1.55 0.91 -0.11 | 0.04 0.02 -0.04 | -0.01 0.00 | -0.96 -1.01", "O4 | 0.03 0.02 1.92 | -0.01 -0.01 0.04 | 0.10 0.00 | -1.12 -1.19", "O5 | 0.08 0.04 -2.03 | 0.02 0.01 -0.04 | 0.01 0.00 | -1.21 -1.21", "Zn1 | -3.44 -0.06 0.10 | 0.05 0.02 0.00 | 0.00 0.00 | 1.36 1.36", "Zn2 | -1.77 -2.96 0.12 | 0.04 0.05 -0.01 | 0.00 0.00 | 1.36 1.36", "Ga1 | 1.85 -2.94 0.05 | -0.07 0.04 -0.01 | 0.00 0.00 | 1.99 1.99", "Ga2 | -1.61 3.08 0.04 | 0.00 -0.08 -0.01 | 0.00 0.00 | 1.99 1.99", "In1 | 0.03 -1.93 3.16 | 0.00 0.03 -0.04 | 0.00 0.00 | 1.99 1.99"]}, "curves_in_HSE06": {"columns": "x | Q in u½Å | the cell's energy in eV above its own minimum, of Ir_Ga(+3) | of Ir_Ga(+2). Brackets mark a point that the curve leaves out, as one charge's electrons are changing their state there or before it, and a dash one that wasn't obtained.", "points": ["-2.15 | -4.43 | 2.606 | (5.679)", "-1.59 | -3.28 | 1.406 | 3.909", "-1.06 | -2.18 | 0.608 | 2.455", "-0.52 | -1.08 | 0.147 | 1.344", "0.00 | 0.00 | 0.000 | 0.575", "0.25 | 0.52 | 0.032 | 0.323", "0.50 | 1.03 | 0.126 | 0.143", "0.75 | 1.55 | 0.278 | 0.036", "1.00 | 2.06 | 0.480 | 0.000", "1.49 | 3.08 | (0.813) | 0.139", "2.03 | 4.18 | – | 0.597", "2.58 | 5.32 | – | 1.396", "3.17 | 6.53 | – | 2.592"]}, "host_crystal": {"primitive_cell_Å": ["6.6346 0.0248 0.0275", "-1.6479 2.8543 0.0000", "1.6985 0.9806 8.6074"], "supercell_matrix": [[-2, -3, 1], [0, 3, -1], [-1, -3, -1]], "nearest_image_Å": 13.2, "means_over_directions_in_r²SCAN": {"optical_permittivity": 4.05, "static_permittivity": 11.9, "mean_longitudinal_optical_phonon_meV": 70}, "masses_of_one_band_and_valley_in_HSE06": {"electron": {"density_of_states": 0.25, "harmonic_mean": 0.25}, "hole": {"density_of_states": 2.1, "harmonic_mean": 1.7}}}, "notes_on_the_results": {"notes_with_values_in_HSE06_unless_they_name_another_method": ["In r²SCAN the level lies outside the gap, so one of the two charges would give up its carrier to a band."]}, "run_times": ["HSE06 relaxation and search for lower electronic states in our DFT code, 3 runs (168 atoms): 31 to 40 s each on one H200.", "HSE06 in our DFT code: both charges' relaxations, the points of both curves, and the searches for lower electronic states (168 atoms): 234 s on one H200.", "HSE06 relaxation of the perfect supercell, and band edges in the primitive cell, in our DFT code (168 atoms): 20 s on one H200.", "HSE06 electron–phonon couplings with the band edges in our DFT code (168 atoms): 166 s on one H200.", "DD-r²SCAN in our DFT code: both charges' relaxations, the points of both curves, and the searches for lower electronic states (168 atoms): 396 s on one H200.", "DD-r²SCAN relaxation of the perfect supercell, and band edges in the primitive cell, in our DFT code (168 atoms): 20 s on one H200.", "HISS in our DFT code: both charges' relaxations, the points of both curves, and the searches for lower electronic states (168 atoms): 317 s on one H200.", "HISS relaxation of the perfect supercell, and band edges in the primitive cell, in our DFT code (168 atoms): 41 s on one H200.", "r²SCAN in our DFT code: both charges' relaxations, the points of both curves, and the searches for lower electronic states (168 atoms): 1,141 s on 32 vCPUs (AMD EPYC).", "r²SCAN relaxation of the perfect supercell, and band edges in the primitive cell, in our DFT code (168 atoms): 36 s on 32 vCPUs (AMD EPYC)."]}